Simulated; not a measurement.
{"formula": "K2MoOCl5", "space_group": "Pnma", "property": "surface energy and band edges", "of": {"face": "(0 0 1)", "termination": "Cl, with OCl at 0.64 Å and Cl at 1.11 Å beneath it as cut"}, "method": {"name": "r²SCAN+rVV10 on a slab, with HSE06 for the band edges that are marked so", "program": "dft", "known_error": "Magnets with a gap are untested, and on ten faces of other crystals ionisation energies were on average 0.8 eV too low in r²SCAN and 0.4 eV off in HSE06, and up to 1.7 and 1.1 too low."}, "notes": ["The slab was started in the crystal's magnetic order, and no other was tried at the face.", "The band edges are the crystal's own, and leave out the face's states in the gap.", "The moments are sizes, for each element's outermost atoms, however deep those lie. Each is within a sphere whose radius is about 0.4 of its atom's shortest bond, so a change in that bond at the face changes the value by that alone.", "The cut isn't flat, but goes round some atoms.", "The cut breaks 15.5 K–Cl (3.17 to 3.54 Å) bonds per nm², for the two new faces together.", "The slab's atoms weren't shaken in DFT, so any distortion that orders the orbitals at the face may have been missed. In our tests with a U on six faces whose ions have a choice of orbitals, shaking lowered two surface energies, by 12 and 23%.", "The slab is bare and stoichiometric. A learned potential (PET-OMat) chose its cut and starting positions, from which r²SCAN+rVV10 relaxed it, with its middle held. A reconstruction may have been missed.", "The remaining notes are on the crystal's structure and ground state.", "Without a U, the gap in r²SCAN+rVV10 of a compound with moments on an open d shell can be several times too narrow.", "r²SCAN+rVV10 can choose the wrong magnetic order, or give one to a crystal that really has none."], "values": {"surface_energy_J_per_m2": 0.21, "ionisation_energy_eV": 6.58, "electron_affinity_eV": 4.72, "ionisation_energy_hse06_eV": 7.45, "electron_affinity_hse06_eV": 4.39, "gap_at_face_eV": 1.62, "filled_surface_states_above_valence_top_eV": 0.23, "tensile_surface_stress_averaged_over_directions_N_per_m": 0.0, "outer_atoms_move_out_from_slab_middle_A": {"Cl": -0.1}, "moment_within_spheres_of_topmost_atoms_μB": {"Mo": 0.38}, "their_moment_within_spheres_in_the_crystal_μB": {"Mo": 0.38}}, "structure": {"cell": {"a": 13.176, "b": 9.79, "c": 6.764}, "sites": [["K", "8d", 0.143, 0.0017, 0.1768], ["Mo", "4c", 0.4052, 0.25, 0.1742], ["O", "4c", 0.5031, 0.25, 0.019], ["Cl", "4c", 0.249, 0.25, 0.4104], ["Cl", "4c", 0.2751, 0.25, 0.926], ["Cl", "4c", 0.5002, 0.25, 0.4786], ["Cl", "8d", 0.1071, 0.5058, 0.6948]], "relaxed_in": "r²SCAN+rVV10", "starting_structure": "a measured one from the Crystallography Open Database", "slab": {"atoms": 108, "thickness_A": 20.3, "surface_cell": {"a": 9.79, "b": 13.18, "gamma": 90.0}}}, "ground_state": {"method": "r²SCAN+rVV10", "program": "dft", "energy_above_hull_meV_per_atom": 0, "magnetic_order": "antiferromagnetic"}, "notes_on_the_results": {"notes": ["In r²SCAN+U+rVV10 (U = 2.7 eV on Mo) the crystal has a gap of 2.89 eV. Here it's relaxed and cut without the U, since our slabs can't be started from the orbitals that it fills with one. The slab's d or f electrons may still have settled in other orbitals than the crystal's, which isn't checked directly."]}, "run_times": {"this_property": ["The learned potential PET-OMat, first guess at the structure, which DFT may not use (36 atoms): 16 s on 4 vCPUs (AMD EPYC).", "The learned potential PET-OMat, screening and relaxations of candidate slabs, 4 runs: from 95 s (at most 96 atoms, 1 face) to 10 min (at most 200 atoms, 7 faces) on 16 vCPUs (AMD EPYC), summing to 20 min.", "r²SCAN+rVV10 relaxation in a fixed cell, 6 runs (spin-polarised, cell with vacuum): from 8.8 min (36 atoms, 6 k-points, 6 steps) to 40 min (72 atoms, 4 k-points, 10 steps) on 16 vCPUs, summing to 2.2 h.", "r²SCAN+rVV10 relaxation in a fixed cell, 2 runs (108 atoms, 4 k-points, spin-polarised, cell with vacuum): 9.2 min (3 steps) and 20 min (7 steps) on 32 vCPUs (AMD EPYC).", "r²SCAN+rVV10 single point, 13 runs (spin-polarised): from 73 s (36 atoms, 18 k-points) to 7.7 min (72 atoms, 9 k-points, cell with vacuum) on 16 vCPUs, summing to 48 min.", "r²SCAN+rVV10 single point, 2 runs (108 atoms, spin-polarised, cell with vacuum): 6.6 min (4 k-points) and 13 min (6 k-points) on 32 vCPUs (AMD EPYC).", "r²SCAN+rVV10 single point with band energies, 2 runs (108 atoms, bands at 12 k-points, spin-polarised, cell with vacuum): 26 min (4 k-points) and 28 min (6 k-points) on 32 vCPUs (AMD EPYC).", "r²SCAN+rVV10 single point with band energies, 3 runs (spin-polarised): from 78 s (36 atoms, 12 k-points, bands at 1 k-point) to 17 min (72 atoms, 9 k-points, bands at 14 k-points, cell with vacuum) on 16 vCPUs (AMD EPYC), summing to 34 min.", "HSE06 single point with band energies (36 atoms, 12 k-points, bands at 2 k-points, spin-polarised): 11 min on 32 vCPUs (AMD EPYC).", "HSE06 single point, 2 runs (72 atoms, 2 k-points, spin-polarised, cell with vacuum): 23 to 54 min each on 32 vCPUs.", "HSE06 single point, 2 runs (36 atoms, 4 k-points, spin-polarised, cell with vacuum): 31 to 32 min each on 16 vCPUs (Intel Xeon).", "Together these used 181 vCPU-hours.", "These runs were for 4 cuts of its faces together."]}}